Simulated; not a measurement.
{"material": "Fm-3m HfN(100) on Pm-3m NbIr₃(100)", "family": "joints between two conductors", "design": {"substrate": "NbIr3", "film": "HfN", "fit": 1}, "method": "One abrupt interface between two stoichiometric slabs in vacuum, at 0 K, with the film strained to the substrate. Indices are on the axes of each space group's standard setting. Each crystal was relaxed beforehand in r²SCAN+rVV10 in VASP. The learned potential PET-MAD ranked its faces and endings, and with D3 chose the arrangement, and but for magnetic metals and some other magnets set the film's thinning and inner displacements and each slab's far face, which DFT holds as they are. r²SCAN+rVV10 in our DFT code (PAW, 480 eV, dipole correction) relaxed up to 6 Å on each side of the interface, and the same atoms of each slab alone, for up to three pairs of endings. The values are those of the pair with the highest work of separation less the cost of its two cuts, which is the potential's less what the bare slabs gain in DFT.", "check_against_measurements": {"summary": "The works were compared with published values for 30 pairs. The 6 pairs of solid elements, whose values rest on estimated surface energies, were 0.27 J/m² off (root mean square), but the 24 of a metal on a carbide, nitride or boride, mostly measured as liquid drops and then raised by 28% (the median by which the solid metals' calculated surface energies exceed their liquids' measured surface tensions), were 1.3 J/m² too high on average, and their differences hardly beat predicting none (1.15 against 1.26 J/m²). The work functions of 41 faces, nearly all of elements, were 0.31 eV off, and 0.11 eV too low on average. Works between other compounds, and the distance, are unchecked. About a fifth of the library was added after this comparison: most of its magnets, ordered alloys and semimetals, every crystal of over 24 atoms, and those with Pr, Nd or a noble gas.", "properties": {"work of separation": {"bar": "missed, with an error in a change of 1.18 J/m², against a bar of 0.45 and 1.44 for predicting no change", "least_change_taken_as_resolved": "1.45 J/m²"}, "contact potential": {"bar": "missed, with an error in a change of 0.41 eV, against a bar of 0.30 and 0.82 for predicting no change", "least_change_taken_as_resolved": "0.45 eV"}}}, "warnings": ["Nothing tests how far the two crystals would react in time, or whether this interface could be grown. Other faces, endings or oxygen contents can give very different values."], "substrate": {"formula": "NbIr3", "space_group": "Pm-3m", "lattice_lengths_A": [3.888, 3.888, 3.888], "face": "(100)", "cells_in_the_ending": 1, "outer_planes_before_relaxing": "Ir₂, NbIr at 1.9 Å", "on_the_relaxed_bare_face": "each element's outermost atom lies at a depth of 0.0 Å for Ir and 1.7 Å for Nb", "bare_work_function_eV": 5.03}, "film": {"formula": "HfN", "space_group": "Fm-3m", "lattice_lengths_A": [4.514, 4.514, 4.514], "face": "(100)", "cells_in_the_ending": 1, "outer_planes_before_relaxing": "HfN, HfN at 2.3 Å", "on_the_relaxed_bare_face": "each element's outermost atom lies at a depth of 0.0 Å for N and 0.2 Å for Hf", "note": "The lattice lengths are the unstrained crystal's, and the bare levels the strained film's.", "bare_work_function_eV": 2.61}, "fit": "8 cells of HfN(100) on 5 of NbIr₃(100), with [010] along [012], in 75.6 Å² and 156 atoms; the film is strained by −3.7% and −3.7% in the plane and +1.3% along its normal", "values": {"work_of_separation_J_per_m2": 4.64, "shortest_distance_across_A": 2.57, "contact_potential_eV": -2.42}, "standard_errors": {}, "definitions": {"work_of_separation_J_per_m2": "The energy to part the interface into two relaxed slabs, with the film still strained.", "shortest_distance_across_A": "The shortest distance between an atom of the substrate and one of the film.", "contact_potential_eV": "The film's work function less the substrate's, on the bare faces that join."}, "search": ["the learned potential PET-MAD, with D3's dispersion, relaxed 32 placings of 2 pairs of endings, and has a work of separation of 4.21 J/m² for this one", "NbIr₃ ends, before relaxing and in one cell of its face, in Ir₂, NbIr at 1.9 Å", "HfN ends, before relaxing and in one cell of its face, in HfN, HfN at 2.3 Å"], "other_endings": ["in the same DFT with NbIr₃ ending in NbIr, Ir₂ at 1.9 Å, which ranks 0.69 J/m² behind: contact potential −2.44 eV and work of separation 3.97 J/m², with a bare work function of 5.05 eV for NbIr₃ and Hf–Ir nearest across (its joined cell's furthest atom, of Hf, moved 0.54 Å)"], "bonding": "shortest distance across 2.57 Å (Hf–Ir, the film's atom first); contacts within 1.17 times their covalent radii and 0.7 Å of both atoms' shortest: Hf–Ir 23.8 per nm² at 2.57–3.07 Å", "structure": {"cell_A": [[3.888, 7.776, 0.0], [-7.776, 3.888, 0.0], [0.0, 0.0, 38.4]], "symbols": "Nb Ir Ir Ir Nb Ir Ir Ir Nb Ir Ir Ir Nb Ir Ir Ir Nb Ir Ir Ir Nb Ir Ir Ir Nb Ir Ir Ir Nb Ir Ir Ir Nb Ir Ir Ir Nb Ir Ir Ir Nb Ir Ir Ir Nb Ir Ir Ir Nb Ir Ir Ir Nb Ir Ir Ir Nb Ir Ir Ir Hf N Hf N Hf N Hf N Hf N Hf N Hf N Hf N Hf N Hf N Hf N Hf N Hf N Hf N Hf N Hf N Hf N Hf N Hf N Hf N Hf N Hf N Hf N Hf N Hf N Hf N Hf N Hf N Hf N Hf N Hf N Hf N Hf N Hf N Hf N Hf N Hf N Hf N Hf N Hf N Hf N Hf N Hf N Hf N Hf N Hf N Hf N Hf N", "substrate_atoms": 60, "positions_from_the_learned_potential_A": [[-3.88, 3.89, 7.18], [-1.94, 5.83, 7.2], [-3.89, 5.83, 9.06], [-1.94, 3.89, 9.06], [-3.89, 3.89, 11.08], [-1.94, 5.83, 11.03], [-3.89, 5.83, 12.95], [-1.95, 3.89, 12.95], [-3.89, 3.9, 14.97], [-1.94, 5.83, 14.91], [-3.87, 5.8, 16.78], [-1.9, 3.9, 16.83], [-3.88, 7.77, 7.18], [-1.94, 9.71, 7.2], [-3.89, 9.71, 9.06], [-1.94, 7.77, 9.06], [-3.89, 7.78, 11.08], [-1.94, 9.72, 11.03], [-3.89, 9.72, 12.95], [-1.94, 7.78, 12.95], [-3.88, 7.78, 14.96], [-1.97, 9.74, 14.92], [-3.89, 9.73, 16.82], [-1.99, 7.78, 16.78], [-7.77, 3.89, 7.18], [-5.83, 5.83, 7.2], [0.0, 1.94, 9.06], [-5.83, 3.89, 9.06], [-7.77, 3.89, 11.08], [-5.83, 5.83, 11.03], [0.0, 1.95, 12.95], [-5.83, 3.89, 12.95], [-7.74, 3.88, 14.96], [-5.84, 5.81, 14.93], [-0.01, 1.95, 16.77], [-5.83, 3.9, 16.86], [0.01, 3.89, 7.18], [1.95, 5.83, 7.2], [0.0, 5.83, 9.06], [-5.83, 7.77, 9.06], [0.0, 3.89, 11.08], [1.94, 5.83, 11.03], [0.0, 5.83, 12.94], [-5.83, 7.77, 12.96], [-0.03, 3.93, 14.97], [1.95, 5.84, 14.93], [0.01, 5.9, 16.85], [1.93, 3.88, 16.76], [0.01, 7.77, 7.18], [-1.94, 1.94, 7.2], [0.0, 9.71, 9.06], [1.95, 7.77, 9.06], [0.0, 7.78, 11.08], [-1.94, 1.94, 11.03], [-0.0, 9.72, 12.96], [1.95, 7.78, 12.96], [-0.01, 7.73, 14.97], [-1.94, 1.95, 14.93], [-0.02, 9.71, 16.76], [1.97, 7.78, 16.77], [-1.83, 1.29, 30.98], [-3.77, 2.26, 31.22], [-3.77, 2.26, 28.8], [-1.83, 1.29, 28.8], [-1.83, 1.29, 26.51], [-3.77, 2.26, 26.51], [-3.78, 2.26, 24.24], [-1.83, 1.29, 24.21], [-1.83, 1.29, 21.87], [-3.78, 2.26, 21.9], [-3.74, 2.29, 19.29], [-1.82, 1.31, 19.74], [0.12, 5.18, 30.98], [-1.83, 6.15, 31.22], [-1.83, 6.15, 28.8], [0.12, 5.18, 28.8], [0.11, 5.18, 26.51], [-1.83, 6.15, 26.51], [-1.83, 6.15, 24.25], [0.12, 5.18, 24.2], [0.1, 5.18, 21.87], [-1.83, 6.15, 21.93], [-1.88, 6.11, 19.03], [0.1, 5.15, 19.73], [3.03, 6.15, 30.98], [1.09, 7.12, 31.22], [1.09, 7.12, 28.8], [3.03, 6.15, 28.8], [3.03, 6.15, 26.51], [1.08, 7.12, 26.51], [1.08, 7.12, 24.25], [3.03, 6.15, 24.2], [3.03, 6.16, 21.86], [1.09, 7.12, 21.91], [1.04, 7.13, 19.19], [3.0, 6.17, 19.73], [-5.71, 3.24, 30.98], [0.12, 0.32, 31.22], [0.11, 0.32, 28.8], [-5.72, 3.24, 28.8], [-5.72, 3.24, 26.51], [0.11, 0.32, 26.51], [0.11, 0.32, 24.25], [-5.72, 3.23, 24.2], [-5.73, 3.24, 21.86], [0.11, 0.32, 21.96], [0.06, 0.28, 18.96], [-5.73, 3.22, 19.71], [1.09, 2.26, 30.98], [-0.85, 3.24, 31.22], [-0.86, 3.23, 28.8], [1.09, 2.26, 28.8], [1.08, 2.26, 26.51], [-0.86, 3.24, 26.51], [-0.86, 3.24, 24.25], [1.09, 2.26, 24.21], [1.08, 2.25, 21.87], [-0.86, 3.23, 21.91], [-0.82, 3.22, 19.17], [1.09, 2.25, 19.74], [-3.77, 7.12, 30.98], [2.06, 4.21, 31.22], [2.06, 4.21, 28.8], [-3.77, 7.12, 28.8], [-3.77, 7.12, 26.51], [2.06, 4.21, 26.51], [2.06, 4.21, 24.24], [-3.77, 7.12, 24.2], [-3.77, 7.12, 21.87], [2.06, 4.21, 21.9], [2.08, 4.24, 19.3], [-3.77, 7.15, 19.73], [-0.85, 8.1, 30.98], [-2.8, 9.07, 31.22], [-2.8, 9.07, 28.8], [-0.86, 8.09, 28.8], [-0.86, 8.09, 26.51], [-2.8, 9.07, 26.51], [-2.8, 9.07, 24.25], [-0.86, 8.1, 24.2], [-0.86, 8.09, 21.87], [-2.8, 9.07, 21.91], [-2.74, 9.05, 19.16], [-0.84, 8.08, 19.74], [-2.8, 4.21, 30.98], [-4.74, 5.18, 31.22], [-4.75, 5.18, 28.8], [-2.8, 4.21, 28.8], [-2.8, 4.21, 26.51], [-4.75, 5.18, 26.51], [-4.75, 5.18, 24.24], [-2.8, 4.21, 24.21], [-2.8, 4.21, 21.87], [-4.75, 5.18, 21.91], [-4.79, 5.21, 19.2], [-2.84, 4.21, 19.73]], "relaxed_positions_A": [[-3.88, 3.89, 7.18], [-1.94, 5.83, 7.2], [-3.89, 5.83, 9.06], [-1.94, 3.89, 9.06], [-3.89, 3.89, 11.08], [-1.94, 5.83, 11.03], [-3.88, 5.83, 12.96], [-1.94, 3.89, 12.96], [-3.88, 3.9, 15.0], [-1.93, 5.85, 14.9], [-3.87, 5.82, 16.79], [-1.89, 3.92, 16.82], [-3.88, 7.77, 7.18], [-1.94, 9.71, 7.2], [-3.89, 9.71, 9.06], [-1.94, 7.77, 9.06], [-3.89, 7.78, 11.08], [-1.94, 9.72, 11.03], [-3.88, 9.73, 12.96], [-1.95, 7.78, 12.96], [-3.87, 7.8, 14.99], [-1.96, 9.74, 14.92], [-3.89, 9.77, 16.82], [-1.97, 7.8, 16.79], [-7.77, 3.89, 7.18], [-5.83, 5.83, 7.2], [0.0, 1.94, 9.06], [-5.83, 3.89, 9.06], [-7.77, 3.89, 11.08], [-5.83, 5.83, 11.03], [-0.0, 1.95, 12.96], [-5.83, 3.9, 12.96], [-7.75, 3.9, 14.91], [-5.82, 5.82, 14.92], [0.01, 1.94, 16.8], [-5.86, 3.91, 16.84], [0.01, 3.89, 7.18], [1.95, 5.83, 7.2], [0.0, 5.83, 9.06], [-5.83, 7.77, 9.06], [0.0, 3.89, 11.08], [1.94, 5.83, 11.03], [0.0, 5.84, 12.96], [-5.83, 7.78, 12.96], [-0.0, 3.91, 14.99], [1.94, 5.85, 14.93], [0.01, 5.91, 16.83], [1.95, 3.89, 16.78], [0.01, 7.77, 7.18], [-1.94, 1.94, 7.2], [0.0, 9.71, 9.06], [1.95, 7.77, 9.06], [0.0, 7.78, 11.08], [-1.94, 1.94, 11.03], [0.0, 9.72, 12.96], [1.95, 7.78, 12.96], [0.0, 7.77, 14.98], [-1.93, 1.97, 14.93], [-0.01, 9.73, 16.78], [1.99, 7.81, 16.78], [-1.84, 1.24, 31.07], [-3.79, 2.21, 31.32], [-3.79, 2.21, 28.89], [-1.85, 1.24, 28.9], [-1.85, 1.24, 26.61], [-3.79, 2.21, 26.61], [-3.79, 2.21, 24.29], [-1.85, 1.24, 24.3], [-1.84, 1.23, 21.9], [-3.79, 2.21, 21.94], [-3.77, 2.21, 19.33], [-1.84, 1.24, 19.79], [0.1, 5.13, 31.07], [-1.84, 6.1, 31.32], [-1.85, 6.1, 28.89], [0.1, 5.13, 28.9], [0.1, 5.13, 26.61], [-1.85, 6.1, 26.61], [-1.85, 6.1, 24.3], [0.09, 5.12, 24.3], [0.09, 5.12, 21.88], [-1.85, 6.09, 21.99], [-1.89, 6.05, 19.01], [0.08, 5.08, 19.77], [3.02, 6.1, 31.07], [1.07, 7.07, 31.32], [1.07, 7.07, 28.89], [3.01, 6.1, 28.9], [3.01, 6.1, 26.61], [1.07, 7.07, 26.61], [1.07, 7.07, 24.3], [3.01, 6.1, 24.3], [3.01, 6.1, 21.89], [1.07, 7.06, 21.98], [1.04, 7.05, 19.15], [2.99, 6.1, 19.78], [-5.73, 3.18, 31.07], [0.1, 0.27, 31.32], [0.1, 0.26, 28.89], [-5.73, 3.18, 28.9], [-5.74, 3.18, 26.61], [0.1, 0.27, 26.61], [0.1, 0.26, 24.3], [-5.74, 3.18, 24.3], [-5.74, 3.18, 21.89], [0.1, 0.26, 21.99], [0.06, 0.23, 19.04], [-5.76, 3.14, 19.77], [1.07, 2.21, 31.07], [-0.87, 3.18, 31.32], [-0.87, 3.18, 28.89], [1.07, 2.21, 28.9], [1.07, 2.21, 26.61], [-0.88, 3.18, 26.61], [-0.88, 3.18, 24.3], [1.07, 2.21, 24.3], [1.07, 2.2, 21.9], [-0.88, 3.18, 21.98], [-0.86, 3.15, 19.13], [1.08, 2.18, 19.79], [-3.79, 7.07, 31.07], [2.05, 4.15, 31.32], [2.04, 4.15, 28.89], [-3.79, 7.07, 28.9], [-3.79, 7.07, 26.61], [2.04, 4.15, 26.61], [2.04, 4.15, 24.29], [-3.79, 7.07, 24.3], [-3.78, 7.07, 21.89], [2.04, 4.15, 21.94], [2.06, 4.15, 19.34], [-3.78, 7.09, 19.79], [-0.87, 8.04, 31.07], [-2.81, 9.01, 31.32], [-2.82, 9.01, 28.89], [-0.87, 8.04, 28.9], [-0.88, 8.04, 26.61], [-2.82, 9.01, 26.61], [-2.82, 9.01, 24.3], [-0.88, 8.04, 24.3], [-0.88, 8.03, 21.89], [-2.82, 9.01, 21.98], [-2.77, 8.99, 19.13], [-0.85, 8.01, 19.79], [-2.81, 4.15, 31.07], [-4.76, 5.13, 31.32], [-4.76, 5.12, 28.89], [-2.82, 4.15, 28.9], [-2.82, 4.15, 26.61], [-4.76, 5.13, 26.61], [-4.76, 5.13, 24.3], [-2.82, 4.15, 24.3], [-2.82, 4.16, 21.88], [-4.77, 5.12, 21.98], [-4.81, 5.13, 19.14], [-2.86, 4.15, 19.78]], "largest_force_eV_per_A": 0.074}, "run_times": ["structure search with the learned potential PET-MAD and D3 (156 atoms): 153 s on 16 vCPUs (Intel Xeon).", "r²SCAN+rVV10 relaxation of a slab in our DFT code, 4 runs (60 to 156 atoms): 111 to 1,731 s each on 16 vCPUs (Intel Xeon).", "r²SCAN+rVV10 single point of a slab in our DFT code, 4 runs (60 to 156 atoms): 75 to 1,052 s each on 16 vCPUs (AMD EPYC, Intel Xeon).", "r²SCAN+rVV10 relaxation of a slab in our DFT code (96 atoms): 1,580 s on 16 vCPUs (Intel Xeon).", "r²SCAN+rVV10 single point of a slab in our DFT code (96 atoms): 1,455 s on 16 vCPUs (Intel Xeon)."]}